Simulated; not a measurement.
{"material": "amorphous SiO₂/largely crystalline HfO₂ with an oxide layer of 50% Nb and 50% Y", "family": "dipole layers between amorphous silica and largely crystalline hafnia", "design": {"dopant": "Nb", "codopant": "Y", "share": 50}, "added_cations_1e14_per_cm2": {"Nb": 3.63, "Y": 3.63}, "method": "Learned potentials made this structure. NEP89 quenched the two films, and PET-MAD relaxed them, and then, with every mass set to 25 u, melted the middle of the stack at 5000 K, held it at 3200 K for 4.5 ps, cooled it to 1400 K in 9 ps and then to 100 K, and relaxed it. r²SCAN at 500 eV (PAW, Γ point, dipole correction) then relaxed it for up to 12 steps, towards 0.12 eV/Å. Atoms tagged 0 stayed where the potentials put them, and those tagged 2 moved as one body. The undoped stacks' and crystalline oxides' values were calculated beforehand in the DFT code, with the same PAW files. A threshold shift is the vacuum step of a blank, which is the same stack with a layer of HfO₂, less this stack's.", "check_against_measurements": "This method missed its check: for six elements, differences between mean shifts were 0.32 V off, where 0.25 was allowed and predicting no change gives 0.44. That supports a large change's direction, and not its size. The other quantities are unchecked. No measured shift was compared for Nb. Measured with Y alone, in other stacks: −0.14 V for 0.1 nm of its oxide, and −0.22 V for 0.7 nm (Zheng et al., IEEE Transactions on Electron Devices, 2022).", "limits": "There is no silicon channel, gate metal or fixed charge, and the layer was put at the interface by hand. The potentials have no explicit long-range electrostatics. PET-MAD's energies favour large dipoles more than r²SCAN's do, so it probably exaggerates differences between layers. The slab's free faces can set its gap. The melt's height is fixed by an assumed volume for each oxide, which the added thickness mostly repeats.", "note": "This is one small glass. Its step scatters from glass to glass by 0.6 to 1.2 V, depending on the layer, so only the mean of many is a prediction. A state's shares are as the DFT code divides it among the atoms, and another division would give other shares.", "zero_of_the_shifts": "The blank only adds HfO₂ to HfO₂, which should shift nothing, yet its vacuum step lies 0.26 ± 0.05 V from that of the stack with no layer, for an unknown cause. So the zero of these shifts is unsure by about that much, and those from the blank were mostly more negative than the measured ones. This layer's mean shift is negative from the blank and positive from the stack with no layer, so the calculation doesn't show which way it moves a threshold.", "threshold_shift_of_all_cells_V": {"mean": -0.158, "standard_error": 0.061, "cells": 126, "mean_from_the_stack_with_no_layer": 0.104}, "r2SCAN": {"vacuum_step_hafnia_less_silica_eV": -2.257, "slab_gap_eV": 2.866, "highest_filled_state_shares": {"O": 0.96, "Si": 0.03, "Hf": 0.0, "Nb": 0.0, "Y": 0.01}, "lowest_empty_state_shares": {"O": 0.31, "Si": 0.0, "Hf": 0.05, "Nb": 0.64, "Y": 0.0}, "threshold_shift_V": 1.289, "largest_force_left_eV_per_angstrom": 0.102, "dopants": {"Nb": {"effective_coordination_number": 5.15, "oxygen_bond_angstrom": 1.947, "share_of_its_oxygens_on_Si": 0.11, "share_of_its_oxygens_on_Hf": 0.74}, "Y": {"effective_coordination_number": 4.27, "oxygen_bond_angstrom": 2.205, "share_of_its_oxygens_on_Si": 0.53, "share_of_its_oxygens_on_Hf": 0.37}}, "Si_O_Si_bridges": 43, "oxygens_on_one_Si": 10, "O_O_bonds": 0}, "structure_from_the_learned_potentials": {"cell_angstrom": [10.5, 10.5, 30.0], "elements": "O O O Si O O Si O O Si Si Si O O Si Si O Si O Si O Si Si Si O O Si O Si O O O Si Si O O Si O O Si O O Si O O O O O O O O O O Si O Si Si O O Si O O O O O O O O Si O O O O Hf Hf O O O O O O O O Hf Hf O O Hf O O O Hf O O O O Hf Hf O O O O Hf O Hf O O O Hf O Hf Hf O O O O O Hf Hf Hf O O O Hf Hf O O Hf O Hf O O O Hf O Hf O O O O Hf O Hf O O Nb O O Nb O Y O O O O Nb O O O Y Y O O O Nb O Y O", "tags": "011011110011110001000010000011011101011110111101000011001110011110001010212112212221211212111111112222111222212212111221122122111222221121122211111111111111111111111111", "positions_angstrom": [[9.99, 1.163, 5.575], [7.537, 3.589, 10.362], [7.683, 0.437, 19.042], [6.334, 0.602, 7.365], [9.986, 8.409, 9.536], [5.917, 2.667, 17.316], [7.624, 2.67, 14.526], [9.848, 10.254, 14.768], [8.33, 4.993, 8.068], [7.31, 4.896, 9.332], [1.216, 2.775, 9.03], [2.494, 7.604, 9.974], [1.237, 7.285, 10.945], [0.735, 3.482, 10.389], [10.016, 8.405, 7.956], [2.273, 7.023, 7.185], [2.165, 5.665, 6.287], [8.524, 6.018, 11.776], [5.89, 4.426, 8.651], [10.462, 2.546, 6.364], [2.137, 4.033, 8.357], [7.879, 7.685, 6.142], [2.888, 4.506, 13.937], [8.198, 4.75, 6.451], [9.816, 9.944, 7.455], [5.176, 10.099, 6.813], [4.969, 8.501, 7.035], [7.59, 0.715, 6.347], [5.043, 3.494, 13.419], [7.705, 6.099, 10.318], [8.616, 7.689, 7.58], [6.58, 9.646, 17.047], [7.233, 2.582, 11.586], [10.414, 8.25, 11.081], [2.608, 6.528, 8.71], [3.617, 2.931, 14.104], [9.007, 10.452, 6.13], [7.736, 1.099, 11.385], [0.16, 2.414, 12.674], [5.66, 9.655, 9.428], [3.282, 10.253, 11.492], [3.49, 7.952, 6.591], [3.838, 9.004, 14.824], [9.261, 7.457, 11.9], [0.13, 9.664, 11.772], [6.102, 3.379, 14.676], [8.546, 9.016, 5.378], [8.039, 2.968, 13.008], [6.987, 0.029, 8.73], [0.841, 7.789, 7.234], [8.214, 6.169, 5.608], [1.482, 3.083, 6.004], [3.74, 7.65, 11.029], [4.31, 8.994, 11.754], [6.249, 7.796, 6.297], [5.566, 3.624, 7.252], [0.436, 3.814, 11.973], [7.377, 5.868, 12.882], [2.061, 1.4, 9.478], [2.477, 4.132, 6.772], [10.492, 2.224, 7.947], [5.753, 9.269, 11.001], [2.306, 9.154, 9.37], [4.427, 0.234, 9.292], [2.209, 8.925, 14.617], [5.664, 2.043, 7.565], [4.088, 3.887, 6.624], [4.992, 8.235, 8.624], [2.92, 0.085, 9.898], [6.736, 4.058, 6.204], [1.73, 4.5, 12.822], [9.41, 3.754, 6.021], [3.48, 0.481, 22.608], [9.021, 0.48, 20.54], [2.067, 5.738, 23.093], [4.876, 2.533, 20.376], [7.682, 7.799, 18.926], [8.688, 2.239, 24.572], [8.69, 9.235, 24.574], [7.584, 5.782, 20.899], [0.952, 0.488, 22.808], [6.203, 3.99, 22.808], [0.63, 9.239, 24.62], [7.314, 4.25, 17.0], [9.984, 0.488, 24.2], [0.289, 3.878, 19.138], [8.298, 5.533, 18.291], [2.068, 9.238, 23.093], [4.421, 5.026, 13.321], [8.689, 5.74, 24.575], [5.571, 5.283, 17.603], [9.075, 3.874, 20.422], [7.576, 2.227, 20.993], [10.123, 5.732, 20.613], [2.304, 5.78, 20.997], [4.805, 9.314, 20.714], [3.696, 7.539, 20.484], [6.456, 2.038, 19.169], [8.732, 7.482, 22.615], [3.438, 9.236, 24.566], [8.732, 0.484, 22.617], [0.63, 2.239, 24.621], [6.437, 6.177, 19.194], [2.294, 2.19, 17.443], [9.243, 6.879, 17.014], [6.204, 0.49, 22.807], [3.479, 3.985, 22.61], [0.951, 3.988, 22.805], [4.732, 7.488, 24.194], [5.074, 7.663, 18.843], [7.32, 9.239, 23.1], [2.066, 2.239, 23.092], [7.558, 9.227, 20.974], [5.878, 2.238, 24.621], [5.074, 0.509, 18.846], [7.982, 3.29, 18.75], [2.381, 2.325, 20.781], [4.731, 0.487, 24.193], [9.984, 3.988, 24.199], [1.209, 2.014, 19.052], [10.355, 7.562, 18.954], [0.953, 7.487, 22.807], [6.205, 7.49, 22.809], [3.606, 4.16, 20.511], [4.732, 3.988, 24.194], [5.878, 5.738, 24.622], [2.394, 7.381, 18.881], [6.302, 9.36, 19.17], [10.464, 0.368, 18.915], [7.318, 2.239, 23.099], [3.437, 2.236, 24.563], [3.439, 5.739, 24.564], [0.632, 5.737, 24.619], [9.984, 7.487, 24.199], [2.19, 8.964, 20.913], [8.971, 7.516, 20.536], [3.481, 7.484, 22.608], [2.406, 0.218, 19.216], [10.116, 2.156, 20.714], [8.729, 3.986, 22.617], [7.319, 5.739, 23.101], [5.878, 9.24, 24.621], [3.848, 0.626, 20.488], [9.131, 8.899, 16.79], [7.517, 1.07, 14.767], [1.003, 5.716, 19.153], [2.757, 4.724, 18.757], [7.311, 8.705, 14.467], [0.53, 8.988, 15.525], [1.244, 9.191, 17.264], [9.474, 0.688, 12.657], [10.149, 9.233, 20.722], [5.64, 2.824, 12.098], [2.748, 5.132, 15.385], [4.891, 5.715, 20.508], [1.058, 9.228, 19.252], [0.528, 5.819, 17.376], [4.182, 10.439, 15.429], [8.486, 3.338, 15.682], [3.528, 6.23, 17.086], [6.268, 6.821, 14.337], [7.672, 6.106, 15.931], [4.571, 8.722, 13.335], [4.389, 7.684, 15.634], [7.818, 9.862, 15.73], [9.722, 4.906, 11.904], [4.054, 1.845, 16.319], [10.418, 7.294, 15.32]]}, "structure_after_r2SCAN": {"cell_angstrom": [10.5, 10.5, 30.0], "elements": "O O O Si O O Si O O Si Si Si O O Si Si O Si O Si O Si Si Si O O Si O Si O O O Si Si O O Si O O Si O O Si O O O O O O O O O O Si O Si Si O O Si O O O O O O O O Si O O O O Hf Hf O O O O O O O O Hf Hf O O Hf O O O Hf O O O O Hf Hf O O O O Hf O Hf O O O Hf O Hf Hf O O O O O Hf Hf Hf O O O Hf Hf O O Hf O Hf O O O Hf O Hf O O O O Hf O Hf O O Nb O O Nb O Y O O O O Nb O O O Y Y O O O Nb O Y O", "tags": "011011110011110001000010000011011101011110111101000011001110011110001010212112212221211212111111112222111222212212111221122122111222221121122211111111111111111111111111", "positions_angstrom": [[9.99, 1.163, 5.575], [7.569, 3.6, 10.332], [7.088, 0.538, 18.694], [6.334, 0.602, 7.365], [9.966, 8.425, 9.535], [5.386, 2.746, 16.98], [7.44, 2.724, 14.43], [9.437, 10.348, 14.521], [8.33, 4.993, 8.068], [7.31, 4.896, 9.332], [1.196, 2.788, 8.997], [2.455, 7.614, 9.948], [1.206, 7.27, 10.92], [0.606, 3.493, 10.304], [10.016, 8.405, 7.956], [2.273, 7.023, 7.185], [2.165, 5.665, 6.287], [8.423, 6.064, 11.744], [5.89, 4.426, 8.651], [10.462, 2.546, 6.364], [2.137, 4.033, 8.357], [7.879, 7.685, 6.142], [2.736, 4.528, 13.736], [8.198, 4.75, 6.451], [9.816, 9.944, 7.455], [5.176, 10.099, 6.813], [4.969, 8.501, 7.035], [7.59, 0.715, 6.347], [4.933, 3.604, 13.254], [7.635, 6.141, 10.28], [8.616, 7.689, 7.58], [6.073, 9.611, 16.737], [7.15, 2.593, 11.505], [10.388, 8.23, 11.073], [2.608, 6.528, 8.71], [3.515, 2.983, 13.886], [9.007, 10.452, 6.13], [7.592, 1.098, 11.273], [0.087, 2.455, 12.605], [5.647, 9.661, 9.414], [3.206, 10.305, 11.431], [3.49, 7.952, 6.591], [3.429, 9.012, 14.672], [9.206, 7.475, 11.882], [0.122, 9.639, 11.772], [6.014, 3.643, 14.482], [8.546, 9.016, 5.378], [7.968, 2.924, 12.936], [6.987, 0.029, 8.73], [0.841, 7.789, 7.234], [8.214, 6.169, 5.608], [1.482, 3.083, 6.004], [3.701, 7.679, 10.993], [4.22, 9.051, 11.69], [6.249, 7.796, 6.297], [5.566, 3.624, 7.252], [0.304, 3.848, 11.868], [7.236, 5.914, 12.803], [2.042, 1.426, 9.45], [2.477, 4.132, 6.772], [10.492, 2.224, 7.947], [5.693, 9.302, 11.002], [2.266, 9.16, 9.331], [4.405, 0.232, 9.256], [1.815, 8.87, 14.387], [5.664, 2.043, 7.565], [4.088, 3.887, 6.624], [4.992, 8.235, 8.624], [2.886, 0.1, 9.832], [6.736, 4.058, 6.204], [1.617, 4.563, 12.611], [9.41, 3.754, 6.021], [2.856, 0.582, 22.281], [8.404, 0.592, 20.212], [1.444, 5.838, 22.766], [4.274, 2.624, 20.037], [7.108, 7.879, 18.64], [8.065, 2.34, 24.246], [8.066, 9.336, 24.247], [7.013, 5.856, 20.598], [0.329, 0.589, 22.481], [5.58, 4.09, 22.481], [0.007, 9.339, 24.293], [6.824, 4.327, 16.7], [9.36, 0.588, 23.873], [-0.301, 3.991, 18.84], [7.812, 5.621, 18.027], [1.445, 9.338, 22.767], [4.248, 5.114, 13.145], [8.066, 5.84, 24.248], [5.066, 5.326, 17.34], [8.488, 4.014, 20.108], [6.953, 2.293, 20.679], [9.555, 5.845, 20.338], [1.708, 5.873, 20.682], [4.189, 9.425, 20.371], [3.118, 7.629, 20.17], [5.861, 2.128, 18.841], [8.108, 7.583, 22.289], [2.815, 9.336, 24.239], [8.108, 0.584, 22.29], [0.006, 2.339, 24.294], [5.886, 6.246, 18.902], [1.724, 2.286, 17.174], [8.768, 6.944, 16.708], [5.581, 0.591, 22.481], [2.855, 4.085, 22.283], [0.327, 4.088, 22.478], [4.108, 7.588, 23.868], [4.514, 7.721, 18.549], [6.696, 9.339, 22.774], [1.443, 2.339, 22.766], [6.944, 9.343, 20.649], [5.254, 2.339, 24.294], [4.469, 0.603, 18.488], [7.354, 3.417, 18.493], [1.774, 2.436, 20.472], [4.108, 0.587, 23.867], [9.36, 4.088, 23.872], [0.603, 2.122, 18.737], [9.799, 7.636, 18.66], [0.33, 7.588, 22.48], [5.581, 7.59, 22.483], [3.026, 4.246, 20.203], [4.108, 4.088, 23.867], [5.255, 5.838, 24.295], [1.848, 7.442, 18.583], [5.716, 9.44, 18.82], [9.87, 0.464, 18.582], [6.695, 2.34, 22.773], [2.813, 2.336, 24.237], [2.815, 5.84, 24.238], [0.008, 5.837, 24.293], [9.36, 7.588, 23.872], [1.575, 9.037, 20.587], [8.395, 7.616, 20.22], [2.857, 7.584, 22.282], [1.799, 0.327, 18.934], [9.496, 2.264, 20.39], [8.105, 4.087, 22.29], [6.695, 5.839, 22.775], [5.255, 9.341, 24.294], [3.258, 0.736, 20.162], [8.693, 8.957, 16.521], [7.038, 1.182, 14.702], [0.438, 5.817, 18.866], [2.193, 4.793, 18.471], [6.965, 8.781, 14.18], [0.098, 9.029, 15.222], [0.758, 9.25, 16.983], [9.406, 0.724, 12.421], [9.539, 9.342, 20.398], [5.565, 2.902, 11.971], [2.502, 5.058, 15.199], [4.311, 5.802, 20.209], [0.465, 9.338, 18.938], [0.037, 5.899, 17.07], [3.677, 10.463, 15.276], [8.239, 3.346, 15.654], [3.066, 6.289, 16.872], [5.89, 6.896, 14.047], [7.187, 6.167, 15.683], [4.334, 8.761, 13.275], [3.981, 7.704, 15.473], [7.37, 9.924, 15.484], [9.589, 4.923, 11.849], [3.514, 1.863, 16.131], [9.932, 7.361, 15.002]]}, "run_times": ["melt and quench of 2 cells with the learned potential PET-MAD, 64 runs (168 atoms): 2,430 to 6,181 s each on 4 vCPUs (AMD EPYC, Intel Xeon).", "r²SCAN relaxation, 128 runs (168 atoms): 105 to 1,023 s each on 16 vCPUs (AMD EPYC, Intel Xeon).", "HSE06 single point, 4 runs (168 atoms): 433 to 1,474 s each on 16 vCPUs (AMD EPYC, Intel Xeon)."]}